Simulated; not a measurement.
{"formula": "In2GaF6", "space_group": "C2/m", "property": "relaxed structure and formation energy", "method": {"name": "r²SCAN", "program": "dft", "known_error": "On oxides and halides in our tests, it missed measured formation enthalpies by 0.07 eV per atom and volumes by 1% on average. Its competing phases and elements may have used any of our builds. Put on one zero, their energies agreed within 0.13 meV per atom in nine of ten, but about one magnetic run in fifty ended in another state."}, "notes": ["The hull is built from a list of measured and predicted phases of these elements, in the same method. Most of those were relaxed by a learned potential and then loosely by DFT, which in a few left the potential's cell as it was.", "The states at the Fermi level are averaged over about 0.1 eV.", "A label such as F1 counts that element's sites, in the structure's order.", "The formation energy is relative to tetragonal In, α-Ga and F₂ molecules.", "Our list of phases has no other structure of this formula, so none was compared."], "caution": "Some of these results are doubtful; see the notes after them.", "values": {"formation_energy_eV_per_atom": -2.526, "energy_above_hull_meV_per_atom": 16, "cohesive_energy_eV_per_atom": 3.96, "band_gap_eV": 0.0, "states_at_fermi_level_per_eV_per_atom": 0.05, "unenhanced_sommerfeld_coefficient_mJ_per_K2_per_mol_of_atoms": 0.13, "density_g_per_cm3": 5.3, "volume_Å3_per_atom": 14.4, "magnetic_order": "none", "dimensions_of_bonding": 3, "is_polar": false, "nearest_neighbours_Å": {"Ga–F": 1.88, "In–F": 2.11}, "neighbours": {"In": "5 F (1 at 2.11, 2 at 2.41 and 2 at 2.42 Å) and 1 In at 2.98 Å", "Ga": "6 F (2 at 1.88 and 4 at 1.89 Å) [GaF₆ octahedron, angles 85 to 95°]", "F1": "1 Ga at 1.88 Å and 1 In at 2.11 Å (Ga–F–In 160°)", "F2": "1 Ga at 1.89 Å and 2 In at 2.41 and 2.42 Å"}, "shortest_distances_of_other_pairs_Å": {"In–Ga": 3.43}, "lowest_mixture_of_other_formulas": [{"formula": "InGaF6", "space_group": "R-3", "share_of_atoms": 0.889, "formation_energy_eV_per_atom": -2.859, "structure_is_from": "Alexandria"}, {"formula": "In", "share_of_atoms": 0.111}], "energy_above_that_mixture_meV_per_atom": 16}, "structure": {"cell": {"a": 7.993, "b": 7.239, "c": 4.847, "beta": 112.47}, "sites": [["In", "4i", 0.3728, 0, 0.6585], ["Ga", "2a", 0, 0, 0], ["F", "4i", 0.1417, 0, 0.7678], ["F", "8j", 0.159, 0.1755, 0.2564]], "relaxed_in": "r²SCAN", "before_relaxation": {"source": "a calculated one from the Alexandria database", "space_group": "C2/m", "cell": {"a": 8.727, "b": 6.783, "c": 4.998, "beta": 102.11}, "sites": [["In", "4i", 0.3312, 0, 0.5302], ["Ga", "2a", 0, 0, 0], ["F", "4i", 0.1346, 0, 0.7466], ["F", "8j", 0.1372, 0.194, 0.2183]]}}, "notes_on_the_results": {"notes": ["DFT reaches this structure both by itself and after a learned potential has taken the relaxation's first steps. No distortion of lower symmetry was looked for, except any that an order of spins or orbitals brings, so the crystal may be unstable against one.", "The crystal's relaxation moved far from the starting structure.", "Through its 5 F, In shares edges with 2 In and 1 Ga, and corners with 3 Ga. Through its 6 F, Ga shares edges with 2 In, and corners with 6 In.", "No moments survive from a start with parallel spins.", "In our runs, under 1% of the halogen-rich crystals that began from a measured structure were metals without moments. So the real crystal may distort, split its valences or take moments, and have a gap, though HSE06 seldom opened one in such a metal's own structure."]}, "run_times": {"relaxation_and_ground_state": ["The learned potential PET-MAD, first guess at the structure, which DFT may not use (9 atoms): 12 s on 4 vCPUs (AMD EPYC).", "r²SCAN single point, 4 runs (9 atoms): from 6 s (147 k-points, light settings) to 16 s (64 k-points, spin-polarised) on 4 vCPUs (AMD EPYC), summing to 43 s.", "r²SCAN single point (9 atoms, 704 k-points): 9 s on 16 vCPUs (AMD EPYC).", "r²SCAN relaxation (9 atoms, 288 k-points, 5 steps): 8 s on 16 vCPUs (AMD EPYC).", "r²SCAN relaxation, 2 runs (9 atoms): 9 s (120 k-points, 2 steps) and 17 s (105 k-points, 10 steps) on 4 vCPUs (AMD EPYC).", "r²SCAN single point with band energies (9 atoms, 384 k-points, bands at 496 k-points): 11 s on 16 vCPUs (AMD EPYC).", "Together these used 13 vCPU-minutes."]}}